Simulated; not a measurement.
{"formula": "MnNiSb6", "space_group": "C2/m", "property": "electric field gradients and quadrupole couplings", "method": {"name": "r²SCAN", "program": "our DFT code", "known_error": "In our tests on 74 crystals, none a known magnet or with a U, 83 quadrupole couplings lay typically 10% from the measured ones, but small ones can be far off, and in four salts with nearly degenerate d orbitals Fe's Mössbauer splittings were mostly 1.6 to 3 times too large."}, "notes": ["The gradients are for atoms at rest. Vzz is the tensor's principal value of largest size. A coupling is the size of eQVzz/h, for the isotope's tabulated quadrupole moment Q (Stone, IAEA, INDC(NDS)-0833, 2021). A site's number counts its element's sites in the structure's order.", "Spin–orbit coupling is left out, which can move the gradients at and beside Sb. In our tests it moved some heavy elements' by next to nothing, and Bi's in Bi₂Se₃ by over half.", "The gradient at Ni is less sure than the known error says. In our repeats of gradients over 0.3 × 10²¹ V/m² that passed our other checks, our DFT code's and VASP's sizes differed by over a quarter at 17 of 48 sites of Ni and 12 of 44 of Ir, against 4% of all others.", "The gradients are those of the magnetic state, whose order, uneven filling of the orbitals or slight distortion can give a site a gradient or an asymmetry that the structure's symmetry forbids. Where it makes a site's atoms differ, the largest is given. An NQR line leaves out the hyperfine field of that order, which would split it.", "The remaining notes are on the crystal's structure and ground state.", "r²SCAN can give a metal moments that are too large, or that the real one lacks, and can choose the wrong order."], "caution": "Some of these results are doubtful; see the notes after them.", "values": {"sites": {"Mn": {"Vzz_1e21_V_per_m2": 1.34, "asymmetry": 0.62, "isotope": "55Mn", "quadrupole_coupling_size_MHz": 10.7, "highest_NQR_line_MHz": 3.02}, "Ni": {"Vzz_1e21_V_per_m2": -1.31, "asymmetry": 0.48, "isotope": "61Ni", "quadrupole_coupling_size_MHz": 5.13, "highest_NQR_line_MHz": 2.66}, "Sb1": {"Vzz_1e21_V_per_m2": -12.7, "asymmetry": 0.68, "Vzz_axis": "along b", "isotope": "121Sb", "quadrupole_coupling_size_MHz": 167, "highest_NQR_line_MHz": 46.5}, "Sb2": {"Vzz_1e21_V_per_m2": -17.6, "asymmetry": 0.71, "Vzz_axis": "along b", "isotope": "121Sb", "quadrupole_coupling_size_MHz": 232, "highest_NQR_line_MHz": 64.4}, "Sb3": {"Vzz_1e21_V_per_m2": -15.8, "asymmetry": 0.61, "Vzz_axis": "at 38° to its shortest bond (to Ni)", "isotope": "121Sb", "quadrupole_coupling_size_MHz": 207, "highest_NQR_line_MHz": 58.4}, "Sb4": {"Vzz_1e21_V_per_m2": -16.6, "asymmetry": 0.57, "Vzz_axis": "at 41° to its shortest bond (to Ni)", "isotope": "121Sb", "quadrupole_coupling_size_MHz": 217, "highest_NQR_line_MHz": 61.8}}}, "structure": {"cell": {"a": 13.137, "b": 9.338, "c": 9.366, "beta": 134.62}, "sites": [["Mn", "4e", 0.25, 0.25, 0], ["Ni", "4f", 0.25, 0.25, 0.5], ["Sb", "4i", 0.165, 0, 0.5084], ["Sb", "4i", 0.1529, 0, 0.8065], ["Sb", "8j", -0.0069, 0.3444, 0.6521], ["Sb", "8j", 0.1552, 0.1597, 0.1635]], "relaxed_in": "r²SCAN", "starting_structure": "a calculated one from the Alexandria database"}, "ground_state": {"method": "r²SCAN", "program": "our DFT code", "energy_above_hull_meV_per_atom": 42, "magnetic_order": "antiferromagnetic"}, "notes_on_the_results": {"notes": ["By Löwdin's projections, Sb2's p orbital along the axis of Vzz holds 1.30 electrons, and the two across it 1.10 each on average; Sb3's p orbital along the axis of Vzz holds 1.24 electrons, and the two across it 1.06 each on average; Sb4's p orbital along the axis of Vzz holds 1.24 electrons, and the two across it 1.05 each on average. These counts move charge from anions to cations, so they compare only between sites with like neighbours, and to about 0.03 electron. In our tests an imbalance of under 0.2 electron followed the gradient poorly.", "At Mn and Ni, a coarser mesh of k-points may change the gradient by up to a quarter, or by 0.04 × 10²¹ V/m² where it is small."]}, "run_times": {"this_property": ["Our DFT code, r²SCAN single point with electric field gradients, 2 runs (16 atoms, spin-polarised): 3.3 min (6×6×6 k-mesh) and 6.4 min (500 k-points) on 16 vCPUs.", "Our DFT code, r²SCAN single point (16 atoms, 6×6×6 k-mesh, spin-polarised): 4.2 min on 16 vCPUs (Intel Xeon).", "Together these used 3.7 vCPU-hours."]}}